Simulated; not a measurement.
{"title": "Selective deposition: binding and first reactions of AcOH [acetic acid] on amorphous SiO₂ with 4.1 OH per nm²", "notation": "A star marks what is bound to the surface. OAc is acetato.", "series": [{"series": "Selective deposition: AcOH [acetic acid] on each surface", "what_changes": "the surface"}, {"series": "Selective deposition: each inhibitor on amorphous SiO₂ with 4.1 OH per nm²", "what_changes": "the inhibitor"}], "method": {"slab": "The slab was cut from a glass that the learned potential PET-MAD-S 1.6 quenched from the melt, and that r²SCAN+rVV10 relaxed to zero stress. Its lower part is held, and the cut bonds there are capped with H or OH. That potential chose which silanols to condense, and annealed the top, and r²SCAN+rVV10 then chose among several forms. For this record DFT relaxed all but the 34 held atoms of the slab's 101 (Si₂₉H₁₂O₆₀), in a periodic cell of 12.05 by 12.04 Å at 91° (1.45 nm²) that is 30 Å high.", "dft": "Plane-wave PAW DFT, with a cutoff of 540 eV (around which the plane waves fade out), the Γ point alone, Gaussian smearing of 0.01 eV and a dipole correction. Each gas is one molecule in a box, at the same cutoff. Structures were converged on r²SCAN+rVV10's own forces, to 0.03 eV/Å unless a doubt says otherwise, by our optimiser, in which a learned potential only chooses the next point. Each energy is then a single point with a search for lower electronic states, magnetic ones included. The values in HSE06-D3(BJ), optB88-vdW, rev-vdW-DF2 and ωB97M-V are such single points on r²SCAN+rVV10's structures, and not those methods' own minima or saddles.", "search_for_poses": "Poses of the whole molecule were proposed by the learned potential PET-MAD-S 1.6.0 and another learned potential, from 240 starts and by brief heating. DFT relaxed 6 of the lowest. The bound state is the lowest that stayed whole, of those and of the reactions' own starts, and a lower one may exist.", "search_for_reactions": "The sorts of reaction were chosen by rule, from the molecule's groups and the face's sites. Each was searched with the potential PET-MAD (PET-MAD-S 1.6, learned from r²SCAN without spin), with D3(BJ) added, from many docked starts at a few sites of each kind and from the lowest poses, by climbing from half-made bonds and by driving them. A second search with a learned potential proposed further paths. DFT followed the likeliest paths of the likeliest sorts, going by their tops and by how firmly their products are held. A product is its own path's, and a lower one may lie at another site. A saddle has a negative curvature in DFT, and was followed down on both sides. No barrier was searched for between the gas, the bound state and a path's own start. A lower path, or another reaction altogether, may exist.", "warnings": "The optimiser's points go through the program's interface for dynamics, which can warn of a trajectory's energy whenever the search jumps to an unrelated structure. A real change of electronic state at a given structure shows against its single point, and is then listed as a doubt.", "states": "All of these are r²SCAN+rVV10's, unless a key names another method. An atom's number is its place in the cell, and a bonded neighbour is any atom within about 1.3 times the sum of the covalent radii, which at a saddle can be a mere contact. Energies count from the surface before the step, with any arriving gas far away. An imaginary wavenumber is from DFT's curvature along a direction that the optimiser's model gave, so its size is a lower limit. A slab's gap and edges are those of the whole thin slab at its k-points, surface states and underside included, so they aren't the material's own. Where a molecule has no bound empty level, its LUMO is a state of its box. The dipole is the whole cell's, and is positive where its positive end is on top. Lists of vibrations hold the other atoms still, and so can give a smaller imaginary one. Positions are those of the molecule and the atoms that hold it, with the vacuum along +z."}, "known_errors": ["This method's transition states missed our check against measurements: r²SCAN+rVV10 put 18 of 19, mostly of small molecules on silicon and metals, lower against the gas than experiments do, and was off by 0.38 eV on average (76% of their mean size, or 3.7 decades in a rate at 250 °C), and rev-vdW-DF2 by 0.30 eV (59%). A second check judged r²SCAN+rVV10's mean errors by pass marks that we fixed beforehand. Its measurements are mostly of small molecules, and its desorptions mostly of weakly bound ones, near 200 K. The 55 free-energy barriers to desorption from metals were 22% off, mostly too high, which passes, but is no better than guessing one value for all (rev-vdW-DF2 was 30% off, mostly too low, and misses). Without Au and Ag r²SCAN+rVV10's error is 32%, which would miss. The 31 on bare oxides and graphite were 18% off, which passes (rev-vdW-DF2 was 29% off, and misses). The 20 prefactors of desorption were 1.5 decades off, mostly too high, which only just passes, but is no better than guessing one value for all. The 16 free-energy barriers to a first reaction on metals were 26% off, mostly too low, which misses (rev-vdW-DF2 was 26% off, mostly too low, and misses). The 14 free-energy barriers to a layer's decomposition on metals were 51% off, mostly too high, which misses, and is no better than guessing one value for all (rev-vdW-DF2 was 50% off, and misses). The worst was four times too high, in a perfect layer that left its fragments no free site, and 3 more layers gave no value. The 10 chances that a precursor reacts at a collision were 4.2 decades off, too high in 8, which misses, and is no better than guessing one value for all (rev-vdW-DF2 was 4.0 decades off, too high in 8, and misses). About half of those references are our estimates from the dose that saturates a face, whereas the calculation is for its best site. The 12 chances that H₂ or CH₄ reacts at a collision with a metal were 1.6 decades off, too high in 12, which passes (rev-vdW-DF2 was 1.0 decades off, too high in 10, and passes). The 43 full layers' densities were 27% off, which misses. On metals the outcome was right for 42 of 43 molecules that react on heating, and 18 of 27 that leave whole, which misses. Another 5 of its slowest cases hadn't ended. No rate was checked for a precursor of Mo, Ru or Hf, on a native oxide, or for any precursor on a layer.", "In r²SCAN+rVV10, 39 bound states moved by 0.02 eV on average (1% of the binding), and by 0.2 eV at most. The tops of 34 fastest reactions moved by 0.11 eV (11% of the barrier): four were lower by 0.1 to 0.5 eV, and three were higher, the worst by 0.8 and 1.2 eV. Once a slower reaction's top fell by 0.5 eV, which made it the fastest. Both searches share their potentials and their rules for sites, so they can miss the same path.", "Outside the rates, energies are electronic ones, extrapolated to no smearing, with no zero-point, thermal or entropy terms and no spin–orbit coupling. They hold for this slab and coverage, and the slab's size wasn't varied for this case.", "The face is one ideal slab, without steps, defects or impurities other than any that its description names, and it carries one such molecule in each cell.", "These are calculated steps on ideal slabs, and no forecast of whether or where a film grows, even where the methods agree. A rule that we built on such steps called 22 of 50 published cases of selective deposition rightly (44%), where always saying “no selectivity” gets 25.", "The SiO₂ slab isn't in its lowest form. The values here count from the slab as it was prepared, unless they say otherwise."], "doubts": ["This is one patch of 1.5 nm² of one glass, whose sites differ from each other and from other patches'. It has strained small rings, and hollows about 5 Å deep."], "binding": {"value": {"quantity": "adsorption energy, which is negative where it binds. With its sign turned it's the barrier to desorption, if none lies in the way of adsorption", "eV": {"r²SCAN+rVV10": -1.1, "HSE06-D3(BJ)": -1.12, "optB88-vdW": -1.18, "rev-vdW-DF2": -1.05, "ωB97M-V": -1.06}, "agreement": "The slab's 5 methods with dispersion agree on the sign, and span 0.13 eV, or 12% of r²SCAN+rVV10's value."}, "relaxed_poses_above_the_lowest_in_r²SCAN+rVV10_eV": "0.00, 0.04, 0.04, 0.12, 0.13, 0.45. These are the relaxations' own energies, before any search for a lower magnetic state.", "held_by": "2 hydrogen bonds between its O and the face's H and 1 hydrogen bond between its H and the face's O", "shortest_distances_Å": {"its O to the face's H": 1.74, "its H to the face's O": 1.82}, "states": {"the surface alone": {"bonded_neighbours_Å": {"O92": "H93 0.96, Si71 1.62", "H101": "O100 0.96"}, "bader_charges_e": {"O92": -1.44, "H101": 0.62}, "gap_eV": {"r²SCAN+rVV10": 6.22, "HSE06-D3(BJ)": 7.34}, "band_edges_from_the_vacuum_eV": {"r²SCAN+rVV10": {"highest_filled": -8.15, "lowest_empty": -1.93}, "HSE06-D3(BJ)": {"highest_filled": -9.09, "lowest_empty": -1.75}}, "dipole_e_Å": -0.49}, "the free molecule": {"bonded_neighbours_Å": {"O104": "C103 1.20", "H109": "O105 0.97"}, "bader_charges_e": {"O104": -1.23, "H109": 0.59}, "homo_lumo_gap_eV": {"r²SCAN+rVV10": 6.05, "HSE06-D3(BJ)": 7.23}}, "the bound molecule": {"bonded_neighbours_Å": {"O92": "H93 0.98, Si71 1.63", "H101": "O100 0.98", "O104": "C103 1.23", "H109": "O105 0.99"}, "bader_charges_e": {"O92": -1.46, "H101": 0.67, "O104": -1.27, "H109": 0.64, "sum over the atoms from the gas": 0.03}, "gap_eV": {"r²SCAN+rVV10": 6.11, "HSE06-D3(BJ)": 7.27}, "dipole_e_Å": -0.66}}, "vibrations": {"method": "r²SCAN+rVV10, harmonic, with imaginary wavenumbers written as negative", "moving_atoms": "C2H6O3", "zero_point_energy_less_the_reactants_eV": 0.08, "wavenumbers_per_cm": [3551, 3376, 3339, 3166, 3112, 3045, 1707, 1463, 1460, 1440, 1378, 1303, 1070, 1057, 1018, 1013, 910, 841, 737, 675, 635, 617, 589, 449, 279, 232, 148, 109, 98, 85, 77, 55, 44]}, "positions_Å": "Si71 -1.75 0.70 14.47; O92 -0.77 0.84 15.76; H93 -0.60 1.77 16.03; O100 -0.91 5.30 15.84; H101 -0.21 4.63 15.88; C102 3.08 3.37 15.51; C103 1.80 2.63 15.68; O104 0.71 3.15 15.91; O105 1.93 1.32 15.56; H106 2.95 4.42 15.75; H107 3.40 3.27 14.47; H108 3.85 2.93 16.13; H109 1.04 0.90 15.65"}, "reactions": [{"sort": "condensation of its O–H with the face's O–H group", "equation": "OH* + AcOH → OAc* + H₂O", "reacting_bonds": {"where_the_path's_search_began": "in place of an OH bonded to one Si, with the acid's other O binding", "bonds_to_form": ["H109–O92", "Si71–O104"], "bonds_to_break": ["O105–H109", "Si71–O92"]}, "outcome": "One saddle was found on the path. The product has a lower form, which a learned potential found and DFT relaxed, and the way to it wasn't calculated.", "clusters": "A value “on a cluster” is the slab's in ωB97M-V, plus the named method's less ωB97M-V's on C2H8O6Si, which is cut from each structure around the reacting atoms, with H on its 3 cut bonds. A gas is its own cluster. Those runs are the DFT code's, all-electron and scalar-relativistic, with the functionals in x2c-TZVPPall with added diffuse functions, and with no counterpoise correction. CCSD(T) is on restricted Hartree–Fock orbitals, with a frozen core and frozen natural orbitals, in x2c-TZVPPall, and MP2 adds the step to x2c-QZVPPall with diffuse functions, without extrapolating. Whatever the cluster leaves out, such as most of a molecule's binding by dispersion, stays the hybrid's. As a test of the cut, the change from r²SCAN+rVV10 to ωB97M-V in the barrier differs by 0.00 eV between cluster and slab, or 0% of that value.", "values": [{"quantity": "barrier, from the bound molecule to the highest saddle", "eV": {"r²SCAN+rVV10": 1.08, "HSE06-D3(BJ)": 1.16, "optB88-vdW": 1.15, "rev-vdW-DF2": 1.09, "ωB97M-V": 1.15}, "agreement": "The slab's 5 methods with dispersion span 0.08 eV, or 7% of r²SCAN+rVV10's value."}, {"quantity": "energy of the highest saddle, from the reactants apart", "eV": {"r²SCAN+rVV10": -0.02, "CCSD(T) on a cluster": 0.18, "HSE06-D3(BJ)": 0.04, "optB88-vdW": -0.04, "rev-vdW-DF2": 0.04, "ωB97M-V": 0.09}, "agreement": "The slab's 5 methods with dispersion disagree on the sign, and span 0.13 eV."}, {"quantity": "reaction energy with all the products on the surface, from the reactants apart", "eV": {"r²SCAN+rVV10": -0.53, "CCSD(T) on a cluster": -0.5, "HSE06-D3(BJ)": -0.51, "optB88-vdW": -0.59, "rev-vdW-DF2": -0.46, "ωB97M-V": -0.5}, "agreement": "The slab's 5 methods with dispersion agree on the sign, and span 0.13 eV, or 25% of r²SCAN+rVV10's value."}, {"quantity": "reaction energy with the by-product in the gas, from the reactants apart", "eV": {"r²SCAN+rVV10": 0.02, "CCSD(T) on a cluster": -0.03, "HSE06-D3(BJ)": 0.03, "optB88-vdW": -0.01, "rev-vdW-DF2": 0.08, "ωB97M-V": -0.02}, "agreement": "The slab's 5 methods with dispersion lie on both sides of zero, and span 0.10 eV."}, {"quantity": "the same, with the product in its settled form", "eV": {"r²SCAN+rVV10": -0.14, "HSE06-D3(BJ)": -0.17, "optB88-vdW": -0.2, "rev-vdW-DF2": -0.14, "ωB97M-V": -0.16}, "agreement": "The slab's 5 methods with dispersion agree on the sign, and span 0.06 eV, or 43% of r²SCAN+rVV10's value."}, {"quantity": "desorption energy of the by-product, which includes the surface's relaxation afterwards, with no barrier searched for", "eV": {"r²SCAN+rVV10": 0.55, "CCSD(T) on a cluster": 0.47, "HSE06-D3(BJ)": 0.54, "optB88-vdW": 0.59, "rev-vdW-DF2": 0.53, "ωB97M-V": 0.48}, "agreement": "The slab's 5 methods with dispersion agree on the sign, and span 0.11 eV, or 20% of r²SCAN+rVV10's value."}], "states": [{"state": "the path's start", "is": "a minimum", "energy_eV": -0.98, "lengths_Å": {"H109–O92": 1.79, "Si71–O104": 3.73, "O105–H109": 0.99, "Si71–O92": 1.62}, "bonded_neighbours_Å": {"Si71": "O78 1.61, O65 1.62, O92 1.62, O66 1.64", "O92": "H93 0.98, Si71 1.62", "O104": "C103 1.22", "O105": "H109 0.99, C103 1.35", "H109": "O105 0.99"}, "bader_charges_e": {"Si71": 3.35, "O92": -1.47, "O104": -1.24, "O105": -1.21, "H109": 0.63, "sum over the atoms from the gas": 0.02}, "gap_eV": {"r²SCAN+rVV10": 5.82, "HSE06-D3(BJ)": 6.97}, "dipole_e_Å": -0.67}, {"state": "the saddle", "is": "a saddle", "energy_eV": -0.02, "lengths_Å": {"H109–O92": 1.22, "Si71–O104": 1.84, "O105–H109": 1.17, "Si71–O92": 1.78}, "angles_deg": {"O105–H109–O92": 159, "Si71–O92–H109": 114, "O92–Si71–O104": 85}, "imaginary_wavenumber_per_cm": 210, "bonded_neighbours_Å": {"Si71": "O66 1.66, O65 1.67, O78 1.67, O92 1.78, O104 1.84", "O92": "H93 0.96, H109 1.22, Si71 1.78", "O104": "C103 1.28, Si71 1.84", "O105": "H109 1.17, C103 1.26", "H109": "O105 1.17, O92 1.22"}, "bader_charges_e": {"Si71": 3.36, "O92": -1.37, "O104": -1.36, "O105": -1.22, "H109": 0.66}, "gap_eV": {"r²SCAN+rVV10": 5.45, "HSE06-D3(BJ)": 6.79}, "dipole_e_Å": -0.19}, {"state": "the path's end", "is": "a minimum", "energy_eV": -0.53, "lengths_Å": {"H109–O92": 0.98, "Si71–O104": 1.66, "O105–H109": 1.79, "Si71–O92": 3.34}, "bonded_neighbours_Å": {"Si71": "O78 1.60, O65 1.61, O66 1.63, O104 1.66", "O92": "H93 0.96, H109 0.98", "O104": "C103 1.35, Si71 1.66", "O105": "C103 1.21", "H109": "O92 0.98"}, "bader_charges_e": {"Si71": 3.35, "O92": -1.21, "O104": -1.42, "O105": -1.23, "H109": 0.64}, "gap_eV": {"r²SCAN+rVV10": 5.86, "HSE06-D3(BJ)": 7.13}, "dipole_e_Å": -0.2}, {"state": "the surface after the step", "is": "a minimum", "lengths_Å": {"Si71–O104": 1.66}, "bonded_neighbours_Å": {"Si71": "O78 1.60, O65 1.61, O66 1.63, O104 1.66", "O104": "C103 1.35, Si71 1.66", "O105": "C103 1.21"}, "bader_charges_e": {"Si71": 3.35, "O104": -1.42, "O105": -1.24}, "gap_eV": {"r²SCAN+rVV10": 5.66, "HSE06-D3(BJ)": 6.76}, "band_edges_from_the_vacuum_eV": {"r²SCAN+rVV10": {"highest_filled": -7.33, "lowest_empty": -1.67}, "HSE06-D3(BJ)": {"highest_filled": -8.27, "lowest_empty": -1.51}}, "dipole_e_Å": -0.28}, {"state": "the leaving gas", "is": "a molecule of H₂O", "lengths_Å": {"H109–O92": 0.96}, "bonded_neighbours_Å": {"O92": "H93 0.96, H109 0.96", "H109": "O92 0.96"}, "bader_charges_e": {"O92": -1.14, "H109": 0.57}, "homo_lumo_gap_eV": {"r²SCAN+rVV10": 7.22, "HSE06-D3(BJ)": 7.97}}, {"state": "the settled product", "bonded_neighbours_Å": {"Si71": "O78 1.60, O65 1.60, O66 1.63, O104 1.66", "O104": "C103 1.34, Si71 1.66", "O105": "C103 1.21"}, "bader_charges_e": {"Si71": 3.35, "O104": -1.42, "O105": -1.25}, "gap_eV": {"r²SCAN+rVV10": 5.97, "HSE06-D3(BJ)": 7.17}, "dipole_e_Å": -0.46}], "vibrations_at_its_top": {"method": "r²SCAN+rVV10, harmonic, with imaginary wavenumbers written as negative", "moving_atoms": "C2H5O4Si", "zero_point_energy_less_the_reactants_eV": -0.03, "wavenumbers_per_cm": [3849, 3169, 3109, 3044, 1793, 1679, 1483, 1460, 1424, 1374, 1279, 1068, 1054, 1037, 1018, 957, 894, 746, 641, 624, 608, 533, 498, 464, 382, 373, 300, 240, 233, 197, 181, 120, 104, 80, 28, -197]}, "positions_Å": {"the saddle": "O65 10.65 1.72 13.44; O66 10.58 -0.86 13.87; Si71 10.35 0.60 14.64; O78 8.79 1.13 14.85; O92 10.20 -0.14 16.25; H93 9.34 -0.05 16.67; C102 14.21 1.12 16.17; C103 12.80 0.67 16.17; O104 12.06 1.03 15.18; O105 12.38 -0.03 17.13; H106 14.38 1.76 17.04; H107 14.47 1.64 15.26; H108 14.86 0.25 16.31; H109 11.24 -0.19 16.88", "the surface after the step": "O65 10.74 1.82 13.42; O66 10.55 -0.83 13.88; Si71 10.26 0.68 14.45; O78 8.72 0.95 14.78; C102 12.72 0.64 17.55; C103 12.32 0.55 16.11; O104 11.02 0.86 15.91; O105 13.05 0.22 15.21; H106 12.18 -0.12 18.11; H107 12.43 1.61 17.96; H108 13.79 0.49 17.65"}}, {"sort": "scission of its O–H bond", "equation": "AcOH → OAc* + H*, by O–H scission, opening one of the face's Si–O bonds", "outcome": "All the structures that it had calculated, on any proposed path, were then linked to their near neighbours. The top that is given is the highest structure on the lowest such chain from the whole molecule to a product of this sort, perhaps at another site. A gap in it was bridged by driving the bonds in DFT. That product lies at about -0.8 eV in r²SCAN+rVV10, but the products that are given are the first search's. Any doubts or notes on a saddle or a path are the first search's.", "doubts": ["Its top is the highest structure on the lowest way through all that DFT's search calculated, and may be no true saddle.", "Some of these results are doubtful; see the notes after them."], "values": [{"quantity": "barrier, from the bound molecule to the approximate top", "eV": {"r²SCAN+rVV10": 1.04, "HSE06-D3(BJ)": 1.18, "optB88-vdW": 1.22, "rev-vdW-DF2": 1.24, "ωB97M-V": 1.01}, "agreement": "The slab's 5 methods with dispersion span 0.23 eV, or 22% of r²SCAN+rVV10's value."}, {"quantity": "energy of the approximate top, from the reactants apart", "eV": {"r²SCAN+rVV10": -0.06, "HSE06-D3(BJ)": 0.06, "optB88-vdW": 0.04, "rev-vdW-DF2": 0.19, "ωB97M-V": -0.05}, "agreement": "The slab's 5 methods with dispersion disagree on the sign, and span 0.25 eV, about a value near zero."}, {"quantity": "reaction energy with all the products on the surface, from the reactants apart", "eV": {"r²SCAN+rVV10": -0.92, "HSE06-D3(BJ)": -0.85, "optB88-vdW": -0.83, "rev-vdW-DF2": -0.66, "ωB97M-V": -0.93}, "agreement": "The slab's 5 methods with dispersion agree on the sign, and span 0.27 eV, or 29% of r²SCAN+rVV10's value."}], "states": [{"state": "the approximate top", "lengths_Å": {"H109–O89": 0.98, "O104–Si62": 1.69, "O105–H109": 2.25, "O89–Si62": 1.93}, "bonded_neighbours_Å": {"Si62": "O56 1.64, O68 1.64, O49 1.67, O104 1.69, O89 1.93", "O89": "H109 0.98, Si75 1.66, Si62 1.93", "O104": "C103 1.32, Si62 1.69", "O105": "C103 1.22", "H109": "O89 0.98"}, "bader_charges_e": {"Si62": 3.37, "O89": -1.53, "O104": -1.42, "O105": -1.25, "H109": 0.65}, "gap_eV": {"r²SCAN+rVV10": 5.58, "HSE06-D3(BJ)": 6.71}, "dipole_e_Å": -0.39}, {"state": "the path's end", "is": "a minimum", "energy_eV": -0.92, "lengths_Å": {"H109–O89": 0.97, "O105–Si62": 1.65, "O105–H109": 2.96, "O89–Si62": 3.23}, "bonded_neighbours_Å": {"Si62": "O56 1.59, O68 1.60, O49 1.64, O105 1.65", "O89": "H109 0.97, Si75 1.61", "O105": "C103 1.36, Si62 1.65", "H109": "O89 0.97"}, "bader_charges_e": {"Si62": 3.35, "O89": -1.52, "O105": -1.42, "H109": 0.66, "sum over the atoms from the gas": -0.17}, "gap_eV": {"r²SCAN+rVV10": 5.9, "HSE06-D3(BJ)": 7.02}, "dipole_e_Å": -0.65}], "notes_on_the_results": {"doubts": ["Its top has no imaginary vibration among the atoms that were moved, so it's very flat, or needs more of the face to move."]}}], "rates": {"about": "Rates are by transition-state theory, from each named method's energies on r²SCAN+rVV10's structures, with a value for each temperature. The spread is the range of the methods' logarithms. rev-vdW-DF2 and optB88-vdW are close kin, so their agreement shows little. Gases are ideal, with their translation, rigid rotation, symmetry number and spin. Calculated vibrations are r²SCAN+rVV10's harmonic ones, of the whole molecule and of the surface's light atoms that it engages. A small imaginary one counts as real, and any under 50 cm⁻¹ is raised to that. Estimated vibrations come from a rule of ours, which turns a gas's rigid motions into soft vibrations and is fitted to calculated ones, so their prefactors are only typical ones. On 919 calculated states, most of them outside that fit, it misses the free energy's thermal part by 12% on average (about 13-fold in a rate at 280 °C), and by far more with bulky ligands, so it's shifted to match a like calculated state where there is one. Every site is taken to cover 0.2 nm², to match the calculated one, to ignore its neighbours and to trap each molecule that strikes it while it's empty. Desorption follows from that by detailed balance. “At once” marks a constant over kT/h, about 10¹³ s⁻¹, where this theory fails and no spread is given. A reaction's rate is how fast an unreacted site is converted for good, if that were its only reaction. A product can fall back until its by-product leaves, or until a further step uses it up, which is assumed to take a second. Only the time that a site spends unreacted is counted, so a rate can exceed that step's. The rate includes the wait for a molecule, so it can't exceed the collisions, and methods that all reach that limit may still differ on the barrier. Tunnelling, other conformers and a weakly bound molecule's free gliding are left out, so the spread isn't the whole error. These are single steps on an ideal face, and not rates of growth.", "celsius": [150, 250, 350, 450], "gas_pressure_Pa": 10, "log10_collisions_with_a_site_per_second": [4.5, 4.5, 4.4, 4.4], "the_whole_molecule": {"vibrations": "calculated", "entropy_of_adsorption_J_per_mol_K_at_250_C_and_1_bar": -182, "desorption": {"log10_prefactor_per_second_at_250_C": 17.8, "arrhenius_activation_energy_eV_at_250_C": {"r²SCAN+rVV10": 1.0, "rev-vdW-DF2": 0.94, "optB88-vdW": 1.08, "HSE06-D3(BJ)": 1.01, "ωB97M-V": 0.96}, "log10_rate_constant_per_second": {"r²SCAN+rVV10": [5.9, 8.2, 9.7, 10.8], "rev-vdW-DF2": [6.5, 8.7, 10.1, 11.2], "optB88-vdW": [4.9, 7.4, 9.0, 10.2], "HSE06-D3(BJ)": [5.7, 8.0, 9.6, 10.7], "ωB97M-V": [6.4, 8.6, 10.0, 11.1], "spread": [1.6, 1.3, 1.1, 1.0]}}, "log10_share_of_sites_taken_if_it_did_not_react": {"r²SCAN+rVV10": [-1.4, -3.7, -5.3, -6.4], "rev-vdW-DF2": [-2.0, -4.2, -5.7, -6.8], "optB88-vdW": [-0.5, -2.9, -4.6, -5.8], "HSE06-D3(BJ)": [-1.2, -3.5, -5.1, -6.3], "ωB97M-V": [-1.8, -4.1, -5.6, -6.7], "spread": [1.5, 1.3, 1.1, 1.0]}}, "reactions": [{"equation": "OH* + AcOH → OAc* + H₂O", "vibrations": "calculated", "over_its_transition_state_from_the_bound_molecule": {"log10_prefactor_per_second_at_250_C": 12.2, "arrhenius_activation_energy_eV_at_250_C": {"r²SCAN+rVV10": 0.99, "rev-vdW-DF2": 1.0, "optB88-vdW": 1.06, "HSE06-D3(BJ)": 1.07, "ωB97M-V": 1.06}, "log10_rate_constant_per_second": {"r²SCAN+rVV10": [0.4, 2.7, 4.2, 5.3], "rev-vdW-DF2": [0.3, 2.6, 4.1, 5.3], "optB88-vdW": [-0.4, 2.0, 3.7, 4.8], "HSE06-D3(BJ)": [-0.5, 1.9, 3.6, 4.8], "ωB97M-V": [-0.4, 2.0, 3.6, 4.8], "spread": [0.9, 0.8, 0.6, 0.5]}}, "log10_reverse_rate_constant_per_second": {"r²SCAN+rVV10": [5.8, 6.8, 7.5, 7.9], "rev-vdW-DF2": [5.8, 6.8, 7.5, 8.0], "optB88-vdW": [5.1, 6.3, 7.0, 7.6], "HSE06-D3(BJ)": [5.2, 6.3, 7.1, 7.6], "ωB97M-V": [4.8, 5.9, 6.7, 7.3], "spread": [1.0, 0.9, 0.8, 0.7]}, "desorption_of_its_by_product": {"log10_prefactor_per_second_at_250_C": 15.5, "arrhenius_activation_energy_eV_at_250_C": {"r²SCAN+rVV10": 0.46, "rev-vdW-DF2": 0.44, "optB88-vdW": 0.49, "HSE06-D3(BJ)": 0.45, "ωB97M-V": 0.39}, "log10_rate_constant_per_second": {"r²SCAN+rVV10": [10.1, 11.1, 11.8, 12.3], "rev-vdW-DF2": [10.3, 11.3, 11.9, 12.4], "optB88-vdW": [9.6, 10.8, 11.5, 12.0], "HSE06-D3(BJ)": [10.2, 11.2, 11.9, 12.4], "ωB97M-V": [10.8, 11.7, 12.3, 12.8], "spread": [1.2, 0.9, 0.8, 0.8]}}, "log10_chance_that_a_colliding_molecule_reacts_before_it_leaves": {"r²SCAN+rVV10": [-5.4, -5.5, -5.5, -5.5], "rev-vdW-DF2": [-6.2, -6.1, -6.0, -5.9], "optB88-vdW": [-5.3, -5.3, -5.4, -5.4], "HSE06-D3(BJ)": [-6.2, -6.1, -6.0, -5.9], "ωB97M-V": [-6.8, -6.6, -6.4, -6.2], "spread": [1.5, 1.3, 1.0, 0.8]}, "log10_rate_per_site_per_second_if_it_were_the_only_reaction": {"r²SCAN+rVV10": [-0.9, -1.0, -1.0, -1.0], "rev-vdW-DF2": [-1.7, -1.6, -1.6, -1.5], "optB88-vdW": [-0.9, -0.9, -0.9, -1.0], "HSE06-D3(BJ)": [-1.7, -1.6, -1.6, -1.5], "ωB97M-V": [-2.3, -2.1, -1.9, -1.8], "spread": [1.4, 1.2, 1.0, 0.8]}}, {"equation": "AcOH → OAc* + H*, by O–H scission, opening one of the face's Si–O bonds", "note": "An approximate top stands in for its transition state, so its rate is rough. By r²SCAN+rVV10 at 150 °C its product mostly falls back, so its rate rests on the assumed further step, and would be higher if that is quicker.", "vibrations": "calculated and estimated", "over_its_transition_state_from_the_bound_molecule": {"log10_prefactor_per_second_at_250_C": 12.2, "log10_rate_constant_per_second": {"r²SCAN+rVV10": [0.2, 2.5, 4.1, 5.2], "rev-vdW-DF2": [-2.2, 0.6, 2.5, 3.8], "optB88-vdW": [-1.9, 0.8, 2.6, 3.9], "HSE06-D3(BJ)": [-1.4, 1.2, 3.0, 4.3], "ωB97M-V": [0.6, 2.8, 4.3, 5.4], "spread": [2.8, 2.2, 1.8, 1.6]}}, "log10_rate_per_site_per_second_if_it_were_the_only_reaction": {"r²SCAN+rVV10": [-3.5, -5.6, -7.1, -8.1], "rev-vdW-DF2": [-6.7, -8.2, -9.2, -9.9], "optB88-vdW": [-4.8, -6.5, -7.8, -8.7], "HSE06-D3(BJ)": [-4.4, -6.3, -7.6, -8.6], "ωB97M-V": [-3.5, -5.6, -7.0, -8.0], "spread": [3.2, 2.6, 2.2, 1.9]}}]}, "run_times": ["placing of the adsorbate's starts, by geometry alone: 2 s on 4 vCPUs (AMD EPYC).", "relaxations with a learned potential, and not DFT, 2 runs (109 atoms): 2 to 52 s each on one shared H100.", "anneals by molecular dynamics, and relaxations with a learned potential, and not DFT, 3 runs (106 to 109 atoms): 37 to 59 s each on one shared H100.", "search for poses with the learned potential PET-MAD-S 1.6.0 and D3 (109 atoms): 1,459 s on 16 vCPUs (AMD EPYC).", "r²SCAN+rVV10 relaxation, with the learned potential PET-MAD choosing the steps, 14 runs (101 to 109 atoms): 36 to 125 s each on 16 vCPUs (AMD EPYC, Intel Xeon).", "r²SCAN+rVV10 single point, with a search for lower electronic states, 16 runs (101 to 109 atoms): 42 to 77 s each on 16 vCPUs (AMD EPYC, Intel Xeon).", "r²SCAN+rVV10 relaxation of a molecule in the DFT code, with the learned potential PET-MAD choosing the steps, 2 runs (3 to 8 atoms): 22 to 23 s each on 8 vCPUs (AMD EPYC).", "r²SCAN+rVV10 single point of a molecule in the DFT code, with a search for lower electronic states, 2 runs (3 to 8 atoms): 25 s each on 8 vCPUs (AMD EPYC, Intel Xeon).", "search for the step's paths with the learned potential PET-MAD and D3(BJ), 2 runs (109 atoms): 4,094 to 4,117 s each on 16 vCPUs (AMD EPYC).", "first guesses at the step's saddles with the learned potential PET-MAD and D3(BJ), 2 runs (109 atoms): 408 to 419 s each on 16 vCPUs (AMD EPYC).", "searches for saddles and their ends with a learned potential, and not DFT, 6 runs (109 atoms): 47 to 256 s each on one shared H100.", "turning groups about their bonds, with no energies, 2 runs: 2 s each on 4 vCPUs (Intel Xeon).", "checks of the proposed structures with the learned potential PET-MAD and D3(BJ), 2 runs (109 atoms): 168 to 204 s each on 8 vCPUs (AMD EPYC).", "r²SCAN+rVV10 search for saddles and their ends in the DFT code, with the learned potential PET-MAD choosing the steps, 3 runs (109 atoms): 1,192 to 2,128 s each on 16 vCPUs (AMD EPYC, Intel Xeon).", "rev-vdW-DF2 single point, with a search for lower electronic states, 4 runs (101 to 109 atoms): 30 to 43 s each on 16 vCPUs (AMD EPYC).", "optB88-vdW single point, with a search for lower electronic states, 4 runs (101 to 109 atoms): 28 to 59 s each on 16 vCPUs (AMD EPYC, Intel Xeon).", "HSE06-D3(BJ) single point, with a search for lower electronic states, 3 runs (101 to 109 atoms): 16 to 18 s each on one H200.", "ωB97M-V single point, with a search for lower electronic states, 3 runs (101 to 109 atoms): 32 to 35 s each on one H200.", "rev-vdW-DF2 single point of a molecule in the DFT code, with a search for lower electronic states, 2 runs (3 to 8 atoms): 15 to 19 s each on 8 vCPUs (AMD EPYC, Intel Xeon).", "optB88-vdW single point of a molecule in the DFT code, with a search for lower electronic states, 2 runs (3 to 8 atoms): 12 to 19 s each on 8 vCPUs (AMD EPYC, Intel Xeon).", "HSE06-D3(BJ) single point of a molecule in the DFT code, with a search for lower electronic states, 2 runs (3 to 8 atoms): 18 to 21 s each on 8 vCPUs (AMD EPYC, Intel Xeon).", "ωB97M-V single point of a molecule in the DFT code, with a search for lower electronic states, 2 runs (3 to 8 atoms): 63 to 65 s each on 8 vCPUs (AMD EPYC, Intel Xeon).", "rev-vdW-DF2 single points on 4 structures in the DFT code, with a search for lower electronic states (109 atoms): 137 s on 16 vCPUs (AMD EPYC).", "optB88-vdW single points on 4 structures in the DFT code, with a search for lower electronic states (109 atoms): 137 s on 16 vCPUs (AMD EPYC).", "HSE06-D3(BJ) single points on 4 structures in the DFT code, with a search for lower electronic states (109 atoms): 78 s on one H200.", "ωB97M-V single points on 4 structures in the DFT code, with a search for lower electronic states (109 atoms): 128 s on one H200.", "rev-vdW-DF2 single points on 3 structures in the DFT code, with a search for lower electronic states (109 atoms): 132 s on 16 vCPUs (AMD EPYC).", "optB88-vdW single points on 3 structures in the DFT code, with a search for lower electronic states (109 atoms): 110 s on 16 vCPUs (AMD EPYC).", "HSE06-D3(BJ) single points on 3 structures in the DFT code, with a search for lower electronic states (109 atoms): 54 s on one H200.", "ωB97M-V single points on 3 structures in the DFT code, with a search for lower electronic states (109 atoms): 86 s on one H200.", "r²SCAN+rVV10 force constants by finite differences in the DFT code, 10 runs (101 to 109 atoms): 136 to 567 s each on 16 vCPUs (AMD EPYC).", "r²SCAN+rVV10 force constants by finite differences in the DFT code, 2 runs (3 to 8 atoms): 67 to 162 s each on 8 vCPUs (AMD EPYC).", "single points of a molecule or a capped cluster in HSE06-D3(BJ), ωB97M-V, r²SCAN+rVV10, in a triple-zeta basis, in the DFT code, 7 runs (3 to 17 atoms): 7 to 17 s each on 8 vCPUs (AMD EPYC, Intel Xeon).", "CCSD(T) of a molecule or a capped cluster in a triple-zeta basis, with MP2 in a quadruple-zeta one, in the DFT code, 3 runs (3 to 9 atoms): 6 to 26 s each on 8 vCPUs (AMD EPYC, Intel Xeon).", "CCSD(T) of a molecule or a capped cluster in a triple-zeta basis, with MP2 in a quadruple-zeta one, in the DFT code, 4 runs (14 to 17 atoms): 25 to 45 s each on 16 vCPUs (AMD EPYC).", "HSE06-D3(BJ) single point, with a search for lower electronic states (109 atoms): 139 s on 16 vCPUs (AMD EPYC).", "ωB97M-V single point, with a search for lower electronic states (109 atoms): 427 s on 16 vCPUs (AMD EPYC)."]}